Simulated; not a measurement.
{"subject": "InP with S on 1.56% of the P sites (3.1×10²⁰ cm⁻³)", "series": ["Dopants on 1.56% of the P sites of InP (3.1×10²⁰ cm⁻³)", "S on P in InP"], "host": {"name": "InP", "space_group": "F-43m", "conventional_vectors_ang": {"a": [5.886, 0.0, 0.0], "b": [0.0, 5.886, 0.0], "c": [0.0, 0.0, 5.886]}, "about": "Its lattice was relaxed beforehand in our DFT code, with r²SCAN+rVV10.", "conduction_edge_at": "Γ", "valence_edge_at": "Γ"}, "cell": {"about": "One neutral dopant in a periodic cell with the undoped lattice, so the dopants form an ordered array, all of them substitutional, with no pairs, clusters or compensating defects. It doesn't show whether so much can be dissolved, or how much of it would be active in a real sample. In particular, one neutral dopant can't form a negative DX centre by taking another's electron.", "formula": "In64P63S", "nearest_dopants_apart_ang": 16.6, "vectors_ang": [[0.0, 11.771, 11.771], [11.771, 0.0, 11.771], [11.771, 11.771, 0.0]]}, "structure": {"method": "r²SCAN in VASP 6.6.1 (our patched build), on a k-mesh of 3×3×3, through Γ, with our own optimiser. PBEsol first relaxed 6 starts with no symmetry in a cell of 64 atoms: the dopant on its site, with its neighbours moved out or in, with a bond broken in either of two ways, and shaken. r²SCAN then relaxed the lowest few there, each with the symmetry that it nearly had, and the best once more with no symmetry and a bond stretched. The lowest, and up to three others that might be lower at this concentration, were then relaxed in this cell. A form with less symmetry is taken only if it's lower by about 0.03 eV. In r²SCAN, a dopant whose valence differs from the replaced atom's began with a moment, and unless one is given lost it, or was lower without it. A hybrid's own relaxation, which wasn't run, might trap a carrier that this leaves free.", "site": "P site, beside 4 In", "point_group": "-43m", "keeps_the_site's_symmetry": true, "dopant's_move_ang": 0.0, "bonds_ang": ["In 2.633", "In 2.633", "In 2.633", "In 2.633"], "the_replaced_atom's_bonds_ang": ["In 2.549", "In 2.549", "In 2.549", "In 2.549"], "atoms_near_the_dopant_ang": ["S 0.000 0.000 0.000", "In -1.520 1.520 1.520", "In 1.520 -1.520 1.520", "In -1.520 -1.520 -1.520", "In 1.520 1.520 -1.520", "P 2.942 2.942 0.014", "P -2.942 -2.942 0.014", "P 2.942 0.014 2.942", "P -0.014 -2.942 2.942", "P -2.942 0.014 -2.942", "P -0.014 2.942 -2.942", "P 0.014 2.942 2.942", "P -2.942 -0.014 2.942", "P -2.942 2.942 -0.014", "P 0.014 -2.942 -2.942", "P 2.942 -0.014 -2.942", "P 2.942 -2.942 -0.014"]}, "lattice_strain": {"no_result": "It's left out, as this cell's k-mesh is too coarse. "}, "bands": {"method": "Each method is a self-consistent run in VASP 6.6.1 (our patched build) on the structure above, with a Gaussian smearing of 0.08 eV and no spin–orbit coupling. Our own script unfolds its orbitals by projecting them on the host's Bloch states. A doped cell's band edge is where most of the weight of the host's edge state has gone, so the dopant's own states may lie in the gap beyond it. Where the dopant splits degenerate states, an edge or valley is the mean of those that fold onto one k-point of the cell. Changes are from the same cell with no dopant, and an edge's own shift is against the mean potential at the cores of the host's atoms beyond the dopant's neighbours. A share on an atom is that of the weight within all the atoms' spheres. Carriers count as free where over half of their orbital (or 35%, if that gives a whole number of them) lies on the host's few states nearest the edge, or nearly all on its nearest dozen, and the edge itself holds some. Two filled orbitals that share one such state evenly count as one. The plane waves reach 330 eV, with the PAW files In_d_GW, P_GW and S_GW. The undoped host's Fermi surface for that many carriers comes from fine k-meshes of its primitive cell, in the same method, at 0 K, and gives the rigid bands' values. The unfolded band's shift and slope at 4 pairs of k-points then give the values with the dopant, and those with the same carriers in a uniform background in its place. Those points lie away from the array's Bragg planes, on HSE06's surface for the nearest of 0.5, 1, 2 or 3 carriers in the cell. An ordered array also slows an orbital just by mixing in the host's states that it folds nearby, as a random alloy wouldn't. So the slope is divided by that which the same mixture of up to 14 of the nearest would have in the rigid bands. The Fermi level and the edges keep the array's repulsion between those states, except among nearly level ones, whose mean is taken. The optical mass is ne²/ε₀ωp², with ωp unscreened, so a measured plasma edge lies lower by about √ε∞. It has no enhancement by phonons. None of these functionals has the carriers' dynamical screening, which narrows a real doped crystal's gap, and only the hybrid has part of their exchange. The absorption edge is the lowest vertical transition that the carriers don't block, whether or not it's allowed, with no excitons or band tails. The band that holds no carriers is taken to shift as its edge does. The array folds host states near the conduction edge onto each other, and the dopant's self-consistent potential mixes them. The scattering potential is the root-mean-square matrix element between those that first become nearly level, about 0.88 eV from the edge and 0.93 Å⁻¹ apart, times the cell's volume. Where a second band is nearly level at the same wavevector, the mean includes the element with it too, which may be zero by symmetry. In the Born approximation the rate of scattering between them goes as its square. It isn't a mobility, and says nothing of scattering between other states. It's left out where the dopant mixes them strongly with further levels.", "known_error": "The masses missed our check against measured plasma energies: for 10 pairs of host and dopant, HSE06's median error was 32%, and the meta-GGAs' 19 to 34%. In HSE06, Mo in In₂O₃ got no mass, and counts as a miss. P in Ge was within 1%, Sn in In₂O₃ about 10% too light, C in GaAs 45% too heavy, and Nb in SrTiO₃ 65% too light. Two labs' masses for Al in ZnO themselves differ by a factor of 1.8. The rise of the absorption edge, or of the Fermi level over the valence edge, missed our check: for 10 donors in oxides and GaN, HSE06's was always above the measured one, by a median of 0.24 eV, or 82%, and the meta-GGAs' by 0.23 to 0.29 eV. It had the right order in 39 of the 41 pairs of one lab's samples that differ by over 0.05 eV. The gap's narrowing by carriers missed our check: for Si in β-Ga₂O₃ and Zn in GaAs, HSE06 gave only about 12% of that inferred from measurements, and the meta-GGAs about 5%. In our tests on F in ZnO and Al in Si, a cutoff of 620 eV with finer grids moved the meta-GGAs' change of gap, Fermi level and mass by at most 1%. For Al in 54 atoms of Si, a finer k-mesh moved HSE06's by 3%, 1% and under 1%. The array's shape matters. For 147 dopants in two shapes of cell, scaled to one concentration, r²SCAN's change of gap differed by a median of 0.012 eV (28% of it), and for one in ten by over 0.04 eV, or more than its own size. Between two shapes of cell, for 120 donors and acceptors in r²SCAN, the dopant's effect on the Fermi level differed by a median of 0.006 eV (2% of its depth), and for one in ten by over 0.04 eV (9%). Its effect on the mass differed by under 4% of the mass for nine in ten. ", "r²SCAN, a meta-GGA": {"k_mesh": "3×3×3, through Γ", "spin": "It was run without spin.", "outcome": "Each dopant gives 1 free electron to the host's conduction band, or 3.1×10²⁰ cm⁻³.", "gap_change_eV": -0.037, "conduction_edge": {"shift_eV": -0.066, "weight_kept_percent": 97, "on_the_dopant_percent": 1.2}, "valence_edge": {"shift_eV": -0.029, "weight_kept_percent": 98, "on_the_dopant_percent": 0.4}, "free_electrons": {"with_the_dopant": {"fermi_level_above_the_conduction_edge_eV": 0.847, "fermi_level_above_the_valence_edge_eV": 1.886, "absorption_edge's_rise_eV": 0.866, "optical_mass_in_electron_masses": 0.26, "unscreened_plasma_energy_eV": 1.27}, "undoped_in_a_uniform_background": {"gap_change_eV": -0.005, "fermi_level_above_the_conduction_edge_eV": 0.819, "absorption_edge's_rise_eV": 0.871, "optical_mass_in_electron_masses": 0.256, "unscreened_plasma_energy_eV": 1.28}, "undoped_with_rigid_bands": {"fermi_level_above_the_conduction_edge_eV": 0.819, "absorption_edge's_rise_eV": 0.876, "optical_mass_in_electron_masses": 0.256, "unscreened_plasma_energy_eV": 1.28, "states_at_the_fermi_level_per_eV_cm3": 2.4e+21}, "rigid_bands'_change_with_spin_orbit_coupling": {"fermi_level's_depth_eV": -0.002, "optical_mass_percent": 0}}, "band_at_the_fermi_surface": {"slope_over_the_undoped_band's": 0.98, "at_each_pair_of_k_points": [1.01, 1.03, 0.98, 0.96], "with_only_the_seven_nearest_put_down_to_the_array": 0.97, "with_the_array's_own_slowing": 0.92, "weight_kept_percent": 97, "on_the_dopant_percent": 2.8, "mostly_in_its_shell": "s", "on_the_replaced_atom_when_undoped_percent": 0.6}, "scattering_potential_for_electrons_eV_ang3": 130.0, "notes": ["The dopant's effect on the Fermi level's depth is uncertain, as another method's note shows."]}, "TASK, a meta-GGA made for band gaps": {"k_mesh": "3×3×3, through Γ", "spin": "It was run without spin.", "outcome": "Each dopant gives 1 free electron to the host's conduction band, or 3.1×10²⁰ cm⁻³.", "gap_change_eV": -0.051, "conduction_edge": {"shift_eV": -0.081, "weight_kept_percent": 94, "on_the_dopant_percent": 1.8}, "valence_edge": {"shift_eV": -0.03, "weight_kept_percent": 98, "on_the_dopant_percent": 0.4}, "free_electrons": {"with_the_dopant": {"fermi_level_above_the_conduction_edge_eV": 0.679, "fermi_level_above_the_valence_edge_eV": 2.442, "absorption_edge's_rise_eV": 0.682, "optical_mass_in_electron_masses": 0.256, "unscreened_plasma_energy_eV": 1.28}, "undoped_in_a_uniform_background": {"gap_change_eV": -0.012, "fermi_level_above_the_conduction_edge_eV": 0.643, "absorption_edge's_rise_eV": 0.685, "optical_mass_in_electron_masses": 0.264, "unscreened_plasma_energy_eV": 1.26}, "undoped_with_rigid_bands": {"fermi_level_above_the_conduction_edge_eV": 0.641, "absorption_edge's_rise_eV": 0.694, "optical_mass_in_electron_masses": 0.265, "unscreened_plasma_energy_eV": 1.26, "states_at_the_fermi_level_per_eV_cm3": 2.7e+21}}, "band_at_the_fermi_surface": {"slope_over_the_undoped_band's": 1.04, "with_only_the_seven_nearest_put_down_to_the_array": 1.05, "with_the_array's_own_slowing": 1.04, "weight_kept_percent": 95, "on_the_dopant_percent": 2.6, "mostly_in_its_shell": "s", "on_the_replaced_atom_when_undoped_percent": 0.7}, "scattering_potential_for_electrons_eV_ang3": 140.0, "notes": ["The dopant's effect on the Fermi level's depth is uncertain, as another method's note shows."]}, "LAK, a meta-GGA made for gaps and bonding": {"k_mesh": "3×3×3, through Γ", "spin": "It was run without spin.", "outcome": "Each dopant gives 1 free electron to the host's conduction band, or 3.1×10²⁰ cm⁻³.", "gap_change_eV": -0.047, "conduction_edge": {"shift_eV": -0.076, "weight_kept_percent": 95, "on_the_dopant_percent": 1.6}, "valence_edge": {"shift_eV": -0.029, "weight_kept_percent": 98, "on_the_dopant_percent": 0.4}, "free_electrons": {"with_the_dopant": {"fermi_level_above_the_conduction_edge_eV": 0.764, "fermi_level_above_the_valence_edge_eV": 2.316, "absorption_edge's_rise_eV": 0.773, "optical_mass_in_electron_masses": 0.274, "unscreened_plasma_energy_eV": 1.24}, "undoped_in_a_uniform_background": {"gap_change_eV": -0.003, "fermi_level_above_the_conduction_edge_eV": 0.728, "absorption_edge's_rise_eV": 0.781, "optical_mass_in_electron_masses": 0.278, "unscreened_plasma_energy_eV": 1.23}, "undoped_with_rigid_bands": {"fermi_level_above_the_conduction_edge_eV": 0.729, "absorption_edge's_rise_eV": 0.785, "optical_mass_in_electron_masses": 0.278, "unscreened_plasma_energy_eV": 1.23, "states_at_the_fermi_level_per_eV_cm3": 2.4e+21}}, "band_at_the_fermi_surface": {"slope_over_the_undoped_band's": 1.01, "at_each_pair_of_k_points": [1.01, 1.02, 1.03, 0.99], "with_only_the_seven_nearest_put_down_to_the_array": 1.01, "with_the_array's_own_slowing": 1.01, "weight_kept_percent": 97, "on_the_dopant_percent": 3.0, "mostly_in_its_shell": "s", "on_the_replaced_atom_when_undoped_percent": 0.6}, "scattering_potential_for_electrons_eV_ang3": 150.0, "notes": ["The dopant's effect on the Fermi level's depth is uncertain. Against the uniform background it's +0.04 eV by the sampled k-points, but -0.01 eV by the two cells' own k-meshes, of a depth of 0.76 eV."]}, "no_result": {"HSE06": "It wasn't run in this cell."}}, "run_times": ["PBEsol relaxation of a doped cell in VASP, 6 runs (64 atoms): 194 to 522 s each on 8 vCPUs (AMD EPYC, Intel Xeon).", "r²SCAN relaxation of a doped cell in VASP, 3 runs (64 to 128 atoms): 819 to 3,916 s each on 32 vCPUs (AMD EPYC, Intel Xeon).", "r²SCAN bands of the doped cell in VASP (128 atoms): 3,040 s on 32 vCPUs (AMD EPYC).", "r²SCAN bands of the undoped cell in VASP (128 atoms): 4,084 s on 32 vCPUs (AMD EPYC).", "r²SCAN bands of the undoped cell with carriers in a uniform background in VASP (128 atoms): 2,898 s on 32 vCPUs (AMD EPYC).", "TASK bands of the doped cell in VASP (128 atoms): 6,191 s on 32 vCPUs (AMD EPYC).", "TASK bands of the undoped cell in VASP (128 atoms): 3,160 s on 32 vCPUs (AMD EPYC).", "TASK bands of the undoped cell with carriers in a uniform background in VASP (128 atoms): 2,295 s on 32 vCPUs (AMD EPYC).", "LAK bands of the doped cell in VASP (128 atoms): 3,855 s on 32 vCPUs (Intel Xeon).", "LAK bands of the undoped cell in VASP (128 atoms): 3,393 s on 32 vCPUs (AMD EPYC).", "LAK bands of the undoped cell with carriers in a uniform background in VASP (128 atoms): 5,627 s on 32 vCPUs (AMD EPYC).", "r²SCAN stress of the doped cell in VASP (128 atoms): 3,639 s on 32 vCPUs (Intel Xeon).", "r²SCAN stress of the undoped cell in VASP (128 atoms): 2,832 s on 32 vCPUs (AMD EPYC)."]}